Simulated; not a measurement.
{"material": "amorphous SiO₂/largely crystalline HfO₂ with an oxide layer of 75% Sm and 25% Zr", "family": "dipole layers between amorphous silica and largely crystalline hafnia", "design": {"dopant": "Zr", "codopant": "Sm", "share": 75}, "added_cations_1e14_per_cm2": {"Sm": 5.44, "Zr": 1.81}, "method": "Learned potentials made this structure. NEP89 quenched the two films, and PET-MAD relaxed them, and then, with every mass set to 25 u, melted the middle of the stack at 5000 K, held it at 3200 K for 4.5 ps, cooled it to 1400 K in 9 ps and then to 100 K, and relaxed it. r²SCAN in our DFT code at 500 eV (PAW, Γ point, dipole correction) then relaxed it for up to 12 steps, towards 0.12 eV/Å. Atoms tagged 0 stayed where the potentials put them, and those tagged 2 moved as one body. The undoped stacks' and crystalline oxides' values were calculated beforehand in our DFT code, with the same PAW files. A threshold shift is the vacuum step of a blank, which is the same stack with a layer of HfO₂, less this stack's. The learned potential is poor for open 4f shells, so it melted Y in place of Sm, and only the DFT relaxation tells the two apart. There Sm is trivalent, with its 4f electrons held in the core, so their levels are left out of the gap.", "check_against_measurements": "This method missed its check: for six elements, differences between mean shifts were 0.32 V off, where 0.25 was allowed and predicting no change gives 0.44. That supports a large change's direction, and not its size. The other quantities are unchecked. No measured shift was compared for Sm. No measured shift was compared for Zr.", "limits": "There is no silicon channel, gate metal or fixed charge, and the layer was put at the interface by hand. The potentials have no explicit long-range electrostatics. PET-MAD's energies favour large dipoles more than r²SCAN's do, so it probably exaggerates differences between layers. The slab's free faces can set its gap. The melt's height is fixed by an assumed volume for each oxide, which the added thickness mostly repeats.", "note": "This is one small glass. Its step scatters from glass to glass by 0.6 to 1.2 V, depending on the layer, so only the mean of many is a prediction. A state's shares are as our DFT code divides it among the atoms, and another division would give other shares.", "caution": "Some of these results are doubtful; see the notes after them.", "zero_of_the_shifts": "The blank only adds HfO₂ to HfO₂, which should shift nothing, yet its vacuum step lies 0.26 ± 0.05 V from that of the stack with no layer, for an unknown cause. So the zero of these shifts is unsure by about that much, and those from the blank were mostly more negative than the measured ones.", "threshold_shift_of_all_cells_V": {"mean": -0.406, "standard_error": 0.067, "cells": 128, "mean_from_the_stack_with_no_layer": -0.142}, "r2SCAN": {"vacuum_step_hafnia_less_silica_eV": -0.438, "slab_gap_eV": 3.964, "highest_filled_state_shares": {"Si": 0.0, "O": 0.95, "Hf": 0.05, "Sm": 0.0, "Zr": 0.0}, "lowest_empty_state_shares": {"Si": 0.03, "O": 0.47, "Hf": 0.27, "Sm": 0.08, "Zr": 0.15}, "threshold_shift_V": -1.341, "largest_force_left_eV_per_angstrom": 0.128, "dopants": {"Sm": {"effective_coordination_number": 5.48, "oxygen_bond_angstrom": 2.326, "share_of_its_oxygens_on_Si": 0.4, "share_of_its_oxygens_on_Hf": 0.6}, "Zr": {"effective_coordination_number": 4.91, "oxygen_bond_angstrom": 2.05, "share_of_its_oxygens_on_Si": 0.2, "share_of_its_oxygens_on_Hf": 0.5}}, "Si_O_Si_bridges": 42, "oxygens_on_one_Si": 12, "O_O_bonds": 0}, "structure_from_the_learned_potentials": {"cell_angstrom": [10.5, 10.5, 29.0], "elements": "Si O O Si O O O O O O O O O O Si O O O O Si O Si O Si O O O Si O O Si O Si Si O O O O O Si O O Si Si Si Si Si O O O O O O Si Si O O O Si Si Si Si O O O O O O Si Si O O O O O Hf O O Hf Hf O O O Hf Hf O Hf O Hf O O Hf O O O O O O O O O O Hf Hf O Hf O Hf Hf Hf O O Hf O O O O O O O O Hf O O O O O O Hf O O Hf O Hf Hf O Hf O Hf Hf Hf O O O Sm O O Sm O Zr O Sm O Sm Sm Sm O O O O O O O Zr O", "tags": "011000001100101101111111010100100110011011101011111001101100001100000110122221121212221222111222221221211121111121112211121121211222111122212122111111111111111111111", "positions_angstrom": [[5.218, 5.362, 8.003], [10.133, 8.057, 14.264], [8.057, 3.648, 9.113], [4.324, 3.213, 6.114], [1.137, 1.319, 5.93], [6.629, 0.207, 6.133], [0.399, 10.289, 8.084], [4.559, 6.758, 7.444], [0.126, 4.182, 9.591], [0.458, 6.869, 16.372], [2.836, 3.386, 5.473], [2.194, 7.564, 6.66], [0.852, 8.301, 9.978], [7.838, 1.337, 8.25], [1.161, 2.933, 9.354], [8.488, 5.946, 9.887], [4.456, 1.588, 6.243], [9.221, 9.76, 9.758], [6.863, 7.272, 11.262], [0.3, 1.211, 13.084], [5.678, 5.597, 9.541], [4.333, 9.914, 9.472], [3.209, 0.089, 10.462], [5.889, 3.346, 11.696], [0.028, 6.51, 5.512], [9.983, 0.29, 12.034], [10.154, 7.907, 7.665], [10.064, 6.585, 15.032], [5.563, 3.87, 5.238], [4.366, 4.037, 7.537], [0.787, 3.838, 14.054], [4.326, 9.26, 6.292], [7.028, 4.199, 5.94], [9.219, 4.764, 9.043], [8.515, 6.247, 15.232], [3.38, 8.829, 8.656], [7.637, 2.713, 6.148], [5.485, 9.329, 10.458], [4.376, 3.899, 12.065], [1.472, 2.885, 6.209], [2.492, 5.644, 11.157], [0.187, 5.342, 14.148], [5.765, 8.356, 11.738], [0.607, 7.782, 6.342], [2.767, 4.17, 11.627], [0.201, 0.11, 6.463], [9.633, 0.656, 10.484], [6.881, 4.637, 11.59], [1.786, 1.411, 12.483], [0.062, 0.514, 14.512], [4.324, 0.815, 12.674], [1.792, 2.91, 7.8], [9.182, 0.542, 6.152], [6.986, 5.86, 10.515], [7.478, 2.23, 9.549], [9.522, 5.233, 7.562], [6.026, 2.486, 10.308], [2.383, 3.141, 10.414], [10.381, 8.952, 8.898], [7.81, 1.194, 6.648], [5.103, 0.162, 6.685], [3.623, 8.076, 7.231], [0.294, 1.62, 9.842], [8.312, 1.558, 10.743], [5.194, 0.178, 8.292], [0.514, 9.245, 5.628], [6.644, 5.122, 7.235], [0.252, 3.848, 5.736], [9.777, 5.136, 5.974], [2.92, 0.312, 12.08], [2.074, 3.923, 13.081], [8.309, 4.967, 5.252], [0.149, 9.635, 20.0], [5.555, 8.409, 21.937], [5.556, 5.69, 21.752], [2.058, 6.945, 23.334], [2.057, 5.691, 21.752], [3.967, 9.854, 15.123], [9.2, 5.725, 19.524], [5.553, 1.689, 23.326], [2.445, 4.823, 17.836], [3.803, 0.396, 23.69], [4.037, 9.729, 19.986], [7.304, 9.527, 22.223], [0.305, 4.282, 22.24], [2.052, 3.164, 21.944], [3.734, 3.213, 17.288], [7.302, 2.837, 23.76], [9.052, 1.69, 23.328], [9.055, 3.168, 21.947], [7.249, 9.705, 20.065], [0.398, 1.624, 16.909], [2.565, 7.286, 14.595], [7.304, 8.091, 23.756], [2.048, 0.441, 21.739], [9.059, 5.696, 21.759], [9.052, 0.442, 21.74], [2.057, 8.412, 21.936], [3.721, 6.827, 19.606], [0.303, 2.836, 23.762], [5.553, 0.439, 21.738], [0.906, 3.127, 15.461], [3.805, 4.279, 22.233], [0.241, 8.613, 18.317], [0.249, 4.484, 20.087], [5.413, 5.552, 19.624], [3.806, 8.093, 23.755], [2.037, 5.466, 19.695], [5.582, 0.607, 19.59], [9.146, 0.614, 19.651], [5.586, 4.733, 17.756], [5.08, 2.167, 18.41], [5.556, 6.943, 23.335], [4.635, 2.339, 15.501], [3.828, 4.341, 20.112], [10.288, 1.888, 18.778], [7.302, 0.395, 23.695], [3.808, 5.648, 23.707], [8.896, 7.569, 18.727], [8.356, 5.152, 17.754], [3.597, 4.65, 15.594], [3.806, 9.528, 22.219], [7.318, 4.706, 20.065], [7.121, 8.182, 16.193], [7.306, 5.648, 23.713], [6.136, 7.213, 18.622], [9.056, 8.414, 21.945], [2.294, 8.191, 17.632], [5.178, 4.133, 14.51], [5.555, 3.164, 21.941], [0.313, 5.649, 23.716], [2.052, 1.689, 23.327], [7.413, 1.67, 19.516], [4.139, 8.385, 18.438], [7.367, 8.813, 18.194], [2.299, 1.989, 17.423], [0.307, 9.53, 22.221], [0.3, 0.395, 23.696], [9.058, 6.946, 23.341], [6.907, 6.04, 16.474], [7.305, 4.282, 22.238], [0.761, 10.111, 16.871], [3.803, 2.837, 23.756], [0.31, 8.092, 23.755], [8.235, 2.511, 14.625], [6.273, 2.742, 13.176], [6.354, 8.988, 13.148], [2.236, 7.687, 11.436], [8.891, 2.26, 16.559], [2.568, 6.352, 16.411], [5.843, 5.995, 14.626], [7.316, 3.176, 17.961], [4.418, 7.195, 16.639], [4.668, 7.846, 14.491], [1.565, 9.256, 15.019], [8.152, 9.085, 14.499], [7.214, 0.566, 14.742], [6.845, 3.917, 15.647], [2.277, 9.481, 12.756], [4.374, 7.682, 12.175], [10.192, 2.779, 13.232], [5.609, 9.868, 17.951], [8.972, 9.993, 17.931], [5.182, 0.727, 14.462], [0.648, 6.845, 19.304]]}, "structure_after_r2SCAN": {"cell_angstrom": [10.5, 10.5, 29.0], "elements": "Si O O Si O O O O O O O O O O Si O O O O Si O Si O Si O O O Si O O Si O Si Si O O O O O Si O O Si Si Si Si Si O O O O O O Si Si O O O Si Si Si Si O O O O O O Si Si O O O O O Hf O O Hf Hf O O O Hf Hf O Hf O Hf O O Hf O O O O O O O O O O Hf Hf O Hf O Hf Hf Hf O O Hf O O O O O O O O Hf O O O O O O Hf O O Hf O Hf Hf O Hf O Hf Hf Hf O O O Sm O O Sm O Zr O Sm O Sm Sm Sm O O O O O O O Zr O", "tags": "011000001100101101111111010100100110011011101011111001101100001100000110122221121212221222111222221221211121111121112211121121211222111122212122111111111111111111111", "positions_angstrom": [[5.218, 5.362, 8.003], [10.359, 8.199, 13.817], [8.14, 3.638, 9.121], [4.324, 3.213, 6.114], [1.137, 1.319, 5.93], [6.629, 0.207, 6.133], [0.399, 10.289, 8.084], [4.559, 6.758, 7.444], [0.181, 4.244, 9.603], [0.422, 6.83, 15.989], [2.836, 3.386, 5.473], [2.194, 7.564, 6.66], [0.785, 8.302, 10.041], [7.838, 1.337, 8.25], [1.186, 2.972, 9.34], [8.513, 5.969, 9.878], [4.456, 1.588, 6.243], [9.213, 9.793, 9.736], [6.826, 7.254, 11.238], [0.49, 1.379, 12.878], [5.698, 5.562, 9.534], [4.31, 9.918, 9.424], [3.249, 0.266, 10.299], [5.926, 3.338, 11.575], [0.028, 6.51, 5.512], [10.114, 0.347, 11.985], [10.154, 7.907, 7.665], [10.17, 6.742, 14.564], [5.563, 3.87, 5.238], [4.366, 4.037, 7.537], [0.734, 4.056, 13.682], [4.326, 9.26, 6.292], [7.028, 4.199, 5.94], [9.262, 4.786, 9.056], [8.587, 6.534, 14.765], [3.38, 8.829, 8.656], [7.637, 2.713, 6.148], [5.461, 9.311, 10.376], [4.449, 3.95, 11.967], [1.472, 2.885, 6.209], [2.64, 5.721, 10.939], [0.223, 5.611, 13.484], [5.667, 8.323, 11.628], [0.607, 7.782, 6.342], [2.862, 4.269, 11.47], [0.201, 0.11, 6.463], [9.662, 0.678, 10.454], [6.953, 4.608, 11.541], [1.964, 1.545, 12.294], [0.315, 0.87, 14.389], [4.459, 0.88, 12.487], [1.792, 2.91, 7.8], [9.182, 0.542, 6.152], [7.004, 5.858, 10.49], [7.521, 2.232, 9.534], [9.522, 5.233, 7.562], [6.038, 2.501, 10.191], [2.456, 3.189, 10.321], [10.381, 8.952, 8.898], [7.81, 1.194, 6.648], [5.103, 0.162, 6.685], [3.623, 8.076, 7.231], [0.287, 1.676, 9.797], [8.321, 1.552, 10.752], [5.194, 0.178, 8.292], [0.514, 9.245, 5.628], [6.644, 5.122, 7.235], [0.252, 3.848, 5.736], [9.777, 5.136, 5.974], [3.044, 0.393, 11.912], [2.169, 4.061, 12.941], [8.309, 4.967, 5.252], [0.067, 9.588, 19.694], [5.493, 8.36, 21.618], [5.494, 5.641, 21.434], [1.996, 6.895, 23.015], [1.995, 5.642, 21.434], [4.076, 10.016, 15.01], [9.166, 5.698, 19.215], [5.491, 1.64, 23.007], [2.366, 4.776, 17.521], [3.741, 0.347, 23.372], [3.94, 9.717, 19.716], [7.242, 9.478, 21.904], [0.243, 4.233, 21.921], [1.99, 3.115, 21.625], [3.723, 3.241, 17.002], [7.24, 2.787, 23.441], [8.99, 1.64, 23.01], [8.993, 3.118, 21.628], [7.177, 9.658, 19.775], [0.306, 1.718, 16.617], [2.527, 7.318, 14.326], [7.242, 8.042, 23.438], [1.986, 0.391, 21.42], [8.997, 5.646, 21.44], [8.99, 0.393, 21.421], [1.995, 8.362, 21.617], [3.592, 6.799, 19.302], [0.241, 2.786, 23.443], [5.491, 0.389, 21.42], [0.432, 3.56, 15.161], [3.743, 4.23, 21.914], [0.12, 8.61, 18.018], [0.188, 4.453, 19.77], [5.35, 5.538, 19.305], [3.744, 8.043, 23.436], [1.973, 5.429, 19.39], [5.499, 0.582, 19.317], [9.073, 0.582, 19.344], [5.573, 4.762, 17.399], [4.949, 2.153, 18.196], [5.494, 6.894, 23.016], [4.875, 2.426, 15.36], [3.763, 4.31, 19.772], [10.258, 1.872, 18.514], [7.24, 0.345, 23.376], [3.746, 5.598, 23.389], [8.805, 7.514, 18.362], [8.434, 5.103, 17.403], [3.58, 4.652, 15.302], [3.744, 9.478, 21.9], [7.264, 4.692, 19.713], [6.972, 8.134, 15.919], [7.244, 5.599, 23.394], [6.003, 7.255, 18.464], [8.994, 8.364, 21.626], [2.18, 8.299, 17.272], [5.2, 4.167, 14.27], [5.493, 3.114, 21.622], [0.251, 5.599, 23.397], [1.99, 1.64, 23.008], [7.333, 1.612, 19.273], [4.016, 8.387, 18.191], [7.24, 8.776, 17.928], [2.287, 2.024, 16.693], [0.245, 9.48, 21.902], [0.238, 0.345, 23.377], [8.996, 6.897, 23.022], [7.081, 5.988, 16.12], [7.243, 4.232, 21.919], [0.575, 10.208, 16.692], [3.741, 2.788, 23.438], [0.248, 8.043, 23.436], [8.416, 2.59, 14.278], [6.302, 2.69, 13.022], [6.297, 9.056, 12.971], [1.828, 7.526, 11.872], [8.813, 2.148, 16.302], [2.49, 6.317, 16.126], [5.874, 5.998, 14.405], [7.245, 3.121, 17.66], [4.267, 7.161, 16.467], [4.729, 7.913, 14.382], [1.777, 9.495, 14.977], [8.195, 9.024, 14.222], [7.34, 0.575, 14.496], [7.018, 4.032, 15.294], [2.4, 9.607, 12.63], [4.293, 7.657, 12.091], [10.338, 2.925, 12.775], [5.508, 9.858, 17.677], [8.841, 9.951, 17.654], [5.35, 0.799, 14.249], [0.587, 6.799, 18.916]]}, "notes_on_the_results": {"known_limit": "Where our DFT code holds a lanthanide's 4f shell in the core, it uses pslibrary's PAW files with an added f projector. That projector was set by agreement with VASP, so a repeat in VASP isn't wholly independent. "}, "run_times": ["melt and quench of 2 cells with the learned potential PET-MAD, 64 runs (165 atoms): 2,221 to 6,675 s each on 4 vCPUs (AMD EPYC, Intel Xeon).", "r²SCAN relaxation in our DFT code, 128 runs (165 atoms): 161 to 1,222 s each on 16 vCPUs (AMD EPYC, Intel Xeon).", "HSE06 single point in our DFT code, 4 runs (165 atoms): 526 to 1,057 s each on 16 vCPUs (AMD EPYC, Intel Xeon)."]}